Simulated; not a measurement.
{"formula": "CuC2S2O6F6", "space_group": "P-1", "property": "surface energy and band edges", "of": {"face": "(1 0 0)", "termination": "CS, with OF at 0.12 Å beneath it as cut"}, "method": {"name": "r²SCAN+rVV10 on a slab, with HSE06 for the band edges that are marked so", "program": "dft", "known_error": "Magnets with a gap are untested, and on ten faces of other crystals ionisation energies were on average 0.8 eV too low in r²SCAN and 0.4 eV off in HSE06, and up to 1.7 and 1.1 too low."}, "notes": ["The slab was started in the crystal's magnetic order, and no other was tried at the face.", "Layers, chains or molecules can stay where the learned potential left them, with forces under the limit, so the outer atoms' moves are unsure.", "The moments are sizes, for each element's outermost atoms, however deep those lie. Each is within a sphere whose radius is about 0.4 of its atom's shortest bond, so a change in that bond at the face changes the value by that alone.", "The cut breaks 3.9 C–F (1.33 Å), 3.9 C–S (1.85 Å) and 3.9 S–O (1.47 Å) bonds per nm², for the two new faces together.", "The slab's atoms weren't shaken in DFT, so any distortion that orders the orbitals at the face may have been missed. In our tests with a U on six faces whose ions have a choice of orbitals, shaking lowered two surface energies, by 12 and 23%.", "The slab is bare and stoichiometric. A learned potential (PET-OMat) chose its cut and starting positions, from which r²SCAN+rVV10 relaxed it, with its middle held. A reconstruction may have been missed.", "The remaining notes are on the crystal's structure and ground state.", "r²SCAN binds monovalent Cu in oxides too weakly against divalent Cu and the metal, by about 0.1 eV for each Cu atom in our test against measurement. So it makes Cu₂O unstable against CuO and Cu, though the real one is stable.", "Without a U, the gap in r²SCAN+rVV10 of a compound with moments on an open d shell can be several times too narrow.", "r²SCAN+rVV10 can choose the wrong magnetic order, or give one to a crystal that really has none."], "caution": "Some of these results are doubtful; see the notes after them.", "values": {"surface_energy_J_per_m2": 0.12, "ionisation_energy_eV": 6.64, "electron_affinity_eV": 5.44, "ionisation_energy_hse06_eV": 8.34, "electron_affinity_hse06_eV": 4.25, "gap_at_face_eV": 1.21, "tensile_surface_stress_averaged_over_directions_N_per_m": 0.3, "outer_atoms_move_out_from_slab_middle_A": {"S": -0.01, "C": -0.74}, "moment_within_spheres_of_topmost_atoms_μB": {"Cu": 0.71}, "their_moment_within_spheres_in_the_crystal_μB": {"Cu": 0.74}}, "structure": {"cell": {"a": 4.723, "b": 4.868, "c": 10.525, "alpha": 87.84, "beta": 77.39, "gamma": 61.93}, "sites": [["Cu", "1a", 0, 0, 0], ["C", "2i", 0.4438, 0.7936, 0.336], ["S", "2i", 0.4492, 0.2722, 0.8437], ["O", "2i", 0.1393, 0.2574, 0.8815], ["O", "2i", 0.2747, 0.994, 0.1171], ["O", "2i", 0.4189, 0.5745, 0.869], ["F", "2i", 0.1607, 0.7896, 0.3825], ["F", "2i", 0.3194, 0.4334, 0.6162], ["F", "2i", 0.4133, 0.0675, 0.3706]], "relaxed_in": "r²SCAN+rVV10", "starting_structure": "a measured one from the Crystallography Open Database", "slab": {"atoms": 170, "thickness_A": 20.3, "surface_cell": {"a": 4.87, "b": 21.05, "gamma": 87.8}}}, "ground_state": {"method": "r²SCAN+rVV10", "program": "dft", "energy_above_hull_meV_per_atom": 128, "magnetic_order": "antiferromagnetic"}, "notes_on_the_results": {"notes": ["Relaxing forms new C–O bonds of 1.18 Å.", "It moves F atoms by up to 1.5 Å, so the values are of a face that has rearranged, and may no longer end as it was cut.", "The remaining notes are on the crystal's structure and ground state.", "Its volume ends 6% smaller than in the measured structure from which it began. The calculation leaves out thermal and zero-point expansion."]}, "run_times": {"this_property": ["The learned potential PET-OMat, first guess at the structure, which DFT may not use (34 atoms): 14 s on 4 vCPUs (Intel Xeon).", "The learned potential PET-OMat, screening and relaxations of candidate slabs, 5 runs: from 19 s (at most 96 atoms) to 14 min (at most 200 atoms, 9 faces) on 16 vCPUs (Intel Xeon), summing to 28 min.", "r²SCAN+rVV10 relaxation in a fixed cell, 6 runs (spin-polarised, cell with vacuum): from 67 s (68 atoms, 8 k-points, 7 steps) to 6.7 min (170 atoms, 4 k-points, 9 steps) on 16 vCPUs (Intel Xeon), summing to 20 min.", "r²SCAN+rVV10 single point, 11 runs (spin-polarised): from 12 s (34 atoms, 30 k-points) to 3.5 min (170 atoms, 5 k-points, cell with vacuum) on 16 vCPUs (Intel Xeon), summing to 13 min.", "r²SCAN+rVV10 single point with band energies, 4 runs (spin-polarised): from 11 s (34 atoms, 20 k-points, bands at 1 k-point) to 7.0 min (170 atoms, 5 k-points, bands at 14 k-points, cell with vacuum) on 16 vCPUs (Intel Xeon), summing to 15 min.", "HSE06 single point with band energies (34 atoms, 20 k-points, bands at 4 k-points, spin-polarised): 80 s on 16 vCPUs (AMD EPYC).", "HSE06 single point, 3 runs (spin-polarised, cell with vacuum): from 5.8 min (68 atoms, 6 k-points) to 7.9 min (102 atoms, 3 k-points) on 16 vCPUs (Intel Xeon), summing to 21 min.", "r²SCAN+rVV10 single point (34 atoms, 45 k-points, spin-polarised): 12 s on 16 vCPUs (AMD EPYC).", "Together these used 26 vCPU-hours.", "These runs were for 3 cuts of its faces together."]}}